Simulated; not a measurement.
{"film": "amorphous Ga–Zn oxide (Ga:Zn = 1:5)", "defect": "one added H", "method": "Plane-wave PAW DFT in VASP 6.6.1, with the potentials In_d, Ga_d_GW, Zn, O and H, at 450 eV, in a periodic amorphous cell of about 72 metal atoms, made self-consistent at the one k-point (¼, ¼, ¼). Each run begins with a rough one in PBEsol, which in a charged cell gives a BRMIX warning, as it starts from neutral atoms. Every run is a single point at a structure that r²SCAN relaxed in our DFT code, in a cell that a learned potential had quenched. A defect's structure is a minimum from a search about one site. It needn't be the lowest there, nor its charge the stable one. The cell has one defect for about 100 O, and a uniform background cancels any charge. Its O are matched to the perfect film's by the least movement, which also names any vacant site, and a distance from the defect is from the nearest of that site and its H. r²SCAN and LAK are meta-GGAs, and HSE06 is a screened hybrid. A shift is a core electron's binding energy, as XPS sees it, less its element's mean in the perfect cell. An initial-state shift has no hole, and is that of the depth of r²SCAN's 1s level, for the metals too. A shift with the hole comes from the cost in total energy of taking an electron from one atom's O 1s, In 3d, Ga 2p or Zn 2p shell and out of the cell, while the valence electrons relax, without spin, and the atoms and the other core electrons are held. That cost less the 1s level's depth is set against its mean over eight O, or two atoms of that metal, drawn at random from the perfect cell, and the difference is added to the initial-state shift. A defect's cell is aligned with the perfect one on the levels of the half of the atoms that lie furthest from the defect. The atoms described are any hydroxyl's O, the nearest metal to any H on metal and, where electrons are trapped, the nearby metal or pair of metals whose spheres gain most s electrons in r²SCAN. Beside an H, those must also match the metals that hold the electrons in our DFT code. If that leaves no O or no metal, the most changed one is added, which is that within 4 Å whose 1s level the defect moves most, up or down. In, Ga and Zn count as bonded to O within 2.65, 2.35 and 2.5 Å, and to H within 2.45, 2.2 and 2.25, and H to O within 1.3.", "film's_making": "The film is modelled by 7 cubic, periodic and stoichiometric cells of 150 atoms, with no surface and no hydrogen of their own. A learned potential cooled each from a melt, at 30 K/ps from 1,900 to 700 K, at no pressure. Most compositions were cooled more slowly, but those like this one then tend to crystallise. 1 more of this film's cells was dropped for beginning to crystallise. r²SCAN relaxed the cells to zero pressure, though a cube keeps a shear stress of about 1 GPa, and aged them: it put a vacancy (neutral, and +2) or a proton at each O, or a hydride beside each metal atom, relaxed, undid that and relaxed again, and kept any form that was over 0.04 eV lower with no O–O or metal–metal bond. A wider search can still find lower ones. A sputtered or ALD film isn't made so, and its structure may differ.", "known_errors": "An initial-state shift can have the wrong sign beside a defect: in our first 450 or so defects, r²SCAN's hole added 0.4 to 1.0 eV at a hydroxyl, and took 0.3 to 1.0 eV from a metal with trapped electrons, 0.2 ± 0.1 from a hydride's metal and 0.1 ± 0.2 from an O beside a vacancy. Beside a charged defect that was alone, with no free carriers, the shifts would be roughly 0.2 eV higher for each positive charge and lower for each negative one, which can be 100% of them, and that isn't added. The few drawn atoms leave the zero of the shifts with a hole unsure by about 0.04 eV, or 8% of a shift of 0.5 eV. In five defects' cells, a cutoff of 600 eV or four k-points moved r²SCAN's shifts by at most 0.01 eV, or 2% of their mean size. Between gases, such shifts were within about 5% of those of PySCF with all electrons, though each metal had only two or three gases. No larger cell was tried, and no second code has repeated a film.", "lab_check": "Against hydroxyls' measured O 1s shifts in eight crystalline hydroxides and oxyhydroxides, r²SCAN's were 14% (0.16 eV) off on average, mostly too small, which passes our bar of 25%. LAK's and HSE06's were 12% off. In amorphous InGaZnO₄, ZnGa₂O₄ and ZnAl₂O₄, seven separations of O 1s from a metal's line, less the same in that metal's own oxide, were 92% (0.23 eV) off in r²SCAN, which misses that bar, though the sources themselves scatter by 0.1 to 0.3 eV. The shifts of metal–metal bonds in GaSe and InSe had the right sign and were 33% too small, but are too few for a test. No shift at a vacancy or a hydride was checked.", "series": "XPS shifts: added H atoms in amorphous Ga–Zn oxide (Ga:Zn = 1:5)", "cell": {"name": "cell 5, site 128", "atoms_with_no_defect": "Ga12 Zn60 O78", "side_Å": 12.34, "film's_density_g/cm³": 5.27}, "charge": "−1", "hydrogen_is": "H on metal", "atoms_within_4_Å_of_the_defect_or_described_below,_by_their_numbers_in_this_cell,_xyz_in_Å": "H 150: 0.00 0.00 0.00; Zn 62: -0.35 1.56 -0.17; Zn 42: 0.41 -1.37 -0.93; O 75: 0.75 1.77 1.58; O 128: -1.61 -1.73 -0.92; Zn 54: 0.66 -1.49 2.10; O 111: 1.07 -0.41 -2.58; O 122: -1.32 -0.94 2.33; O 148: 0.46 -2.74 0.74; Zn 46: -1.11 1.08 2.44; Zn 14: -2.46 -1.42 0.84; Ga 4: 2.46 1.06 1.30; Ga 11: 1.73 1.25 -2.08; O 103: 0.41 2.45 -1.68; O 93: -1.96 2.13 0.82; O 106: 2.77 1.14 -0.55; O 89: 2.68 -1.79 -0.76; O 105: 2.57 -0.68 1.99; Zn 17: -2.98 -0.65 -1.83; Zn 69: -1.00 -3.52 -0.36; O 80: -2.07 0.52 -3.12; O 87: -3.84 -0.28 0.06; Zn 65: -0.46 -0.60 -3.81; O 77: 0.48 -3.49 -1.78; Zn 63: 1.91 -3.50 -0.33", "about_this_form": ["This form came from a search for H on metal, which usually isn't the lowest at this charge: in r²SCAN a hydroxyl beside a metal–metal bond is often lower.", "The film doesn't go back once this defect is undone, so its changes include a lasting rearrangement."], "atoms": [{"line": "O 1s of atom 128", "is": "the most changed O within 4 Å", "neighbours_(and_how_many_O_each_metal_has)": "Zn at 1.97 Å (4 O), Zn at 1.97 Å (5 O), Zn at 1.98 Å (4 O), Zn at 2.05 Å (5 O)", "from_the_defect_Å": 2.53, "in_the_perfect_film": "Zn at 1.96 Å (4 O), Zn at 1.98 Å (5 O), Zn at 2.02 Å (4 O), Zn at 2.06 Å (4 O)", "moved_from_there_Å": 1.33, "initial-state_shift_in_r²SCAN_eV": -0.84, "of_which_the_change_from_the_perfect_film_eV": -0.71, "shift_with_the_hole_eV": {"r²SCAN": -0.97, "LAK": -1.01, "HSE06": -1.03}}, {"line": "Zn 2p of atom 62", "is": "the nearest metal to an H on metal", "neighbours": "O at 1.92, 1.97 and 2.07 Å; H at 1.61 Å; nearest metal Zn at 2.76 Å", "from_the_defect_Å": 1.61, "in_the_perfect_film": "O at 1.93, 1.96, 1.99 and 2.15 Å; nearest metal Zn at 2.85 Å", "moved_from_there_Å": 0.41, "initial-state_shift_in_r²SCAN_eV": 0.67, "of_which_the_change_from_the_perfect_film_eV": 0.44, "shift_with_the_hole_eV": {"r²SCAN": 0.37, "LAK": 0.35, "HSE06": 0.38}}], "other_atoms_within_4_Å": {"columns": "the atom (and its neighbours), its distance from the defect in Å, its initial-state shift in r²SCAN, and the change in that from the perfect film, in eV", "rows": ["Zn 42 (5 O and 1 H, was 5 O) 1.71 -0.09 -0.02", "O 75 (GaZn3) 2.49 0.12 -0.16", "Zn 54 (4 O) 2.66 -0.19 -0.04", "O 111 (GaZn3) 2.82 0.17 0.03", "O 122 (Zn4) 2.84 0.26 0.10", "O 148 (Zn4) 2.87 -0.94 -0.52", "Zn 46 (5 O) 2.89 0.28 0.18", "Zn 14 (4 O) 2.97 -0.15 0.03", "Ga 4 (4 O) 2.98 0.07 0.01", "Ga 11 (4 O) 2.98 0.28 0.09", "O 103 (GaZn2) 3.00 0.19 0.07", "O 93 (GaZn3) 3.01 0.59 0.25", "O 106 (Ga2Zn) 3.05 0.05 -0.03", "O 89 (Zn4) 3.32 -0.67 -0.25", "O 105 (GaZn3) 3.32 0.27 -0.08", "Zn 17 (4 O) 3.56 -0.16 -0.43", "Zn 69 (5 O, was 4 O) 3.67 -0.36 -0.52", "O 80 (GaZn2) 3.78 -0.03 0.11", "O 87 (Zn4) 3.85 -0.47 -0.17", "Zn 65 (4 O) 3.88 0.11 0.03", "O 77 (GaZn3) 3.95 -0.57 -0.44", "Zn 63 (4 O) 4.00 -0.63 -0.45"]}, "initial-state_shifts_in_r²SCAN_of_the_cell's_78_O": {"mean_change_from_the_perfect_film_of_the_13_within_4_Å_eV": -0.14, "greatest_eV": {"here": 0.92, "at_the_same_sites_in_the_perfect_film": 0.86}, "number_over_+0.8_eV": {"here": 2, "at_the_same_sites_in_the_perfect_film": 2}}, "rough_addition_to_the_shifts_beside_the_defect_if_it_were_alone,_with_no_background_or_free_carriers,_as_a_point_charge_in_the_film's_calculated_static_permittivity_eV": -0.24, "mean_seconds_for_one_hole_on_16_vCPUs,_with_the_last_two_starting_from_r²SCAN's_orbitals": {"the start in PBEsol": 191, "r²SCAN": 232, "LAK": 264, "HSE06": 2152}, "run_times": ["r²SCAN ground state, with core levels and field gradients, in VASP, 2 runs (150 to 151 atoms): 395 to 591 s each on 16 vCPUs (AMD EPYC).", "single points with a core hole in r²SCAN, then LAK, then HSE06, in VASP, 2 runs (151 atoms): 2,455 to 3,226 s each on 16 vCPUs (AMD EPYC).", "LAK ground state, with core levels and field gradients, in VASP (151 atoms): 354 s on 16 vCPUs (Intel Xeon).", "HSE06 ground state, with core levels and field gradients, in VASP (151 atoms): 2,905 s on 16 vCPUs (AMD EPYC)."]}